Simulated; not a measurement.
{"formula": "Ta5Mo", "space_group": "C2/m", "property": "plasma frequency and Fermi velocity", "method": {"name": "r²SCAN", "program": "The DFT code and BoltzTraP2 26.3.1", "known_error": "In our tests on 28 metals, its plasma frequencies missed the measured ones by 13% in the median and were mostly too high, most of all in the magnets Fe and FeSn, at 1.7 and 2.6 times the measured."}, "notes": ["BoltzTraP2 interpolated the bands from 1472 irreducible k-points. The sums over the Fermi surface are at 300 K, without spin–orbit coupling. The plasma frequency is Drude's, unscreened. All electrons are taken to have one mean free path λ, which isn't calculated. Correlations that make electrons heavier are left out."], "structure": {"cell": {"a": 10.385, "b": 3.247, "c": 6.592, "beta": 108.29}, "sites": [["Ta", "2a", 0, 0, 0], ["Ta", "4i", 0.3347, 0, 0.1739], ["Ta", "4i", 0.3409, 0, 0.6625], ["Mo", "2c", 0, 0, 0.5]], "relaxed_in": "r²SCAN", "starting_structure": "a calculated one from the Alexandria database"}, "values": {"plasma_frequency_eV": 6.74, "rms_fermi_velocity_1e5_m_per_s": 5.43, "resistivity_times_mean_free_path_1e-16_ohm_m2": 6.13, "lowest_plasma_frequency_eV": 5.21, "highest_plasma_frequency_eV": 7.63, "resistivity_times_mean_free_path_along_best_axis_1e-16_ohm_m2": 4.66, "resistivity_times_mean_free_path_along_worst_axis_1e-16_ohm_m2": 10.7}, "ground_state": {"method": "r²SCAN", "program": "dft", "energy_above_hull_meV_per_atom": 16, "magnetic_order": "none"}, "notes_on_the_results": {"notes": ["The plasma frequency is 7.63 eV along b, 7.13 at 2° from c and 5.21 at 2° from the normal to the bc plane, with a root mean square of 6.74. On their own k-mesh, these sums have 1.04 states per eV and atom at the Fermi level.", "The resistivity times λ is 4.66 × 10⁻¹⁶ Ω m² along b, 5.52 along c and 10.7 normal to the bc plane, with a harmonic mean of 6.13."]}, "run_times": {"this_property": ["r²SCAN single point with band energies, 5 runs (6 atoms, 480 k-points): from 8 s (bands at 218 k-points) to 16 s (bands at 1,472 k-points) on 16 vCPUs (AMD EPYC), summing to 52 s.", "BoltzTraP2, band interpolation and Boltzmann transport, 3 runs (6 atoms, 8 bands): from 7 s (218 irreducible k-points) to 14 s (1,472 irreducible k-points) on 4 vCPUs (AMD EPYC), summing to 30 s.", "Together these used 16 vCPU-minutes."]}}